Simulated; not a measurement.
{"formula": "Ti4BBi2", "space_group": "I4/m", "property": "magnetic moments under pressure", "method": {"name": "r²SCAN, from cells of slightly less and more volume with the shape and atoms relaxed, at 0 K", "program": "dft", "known_error": "In our tests of r²SCAN on three strongly magnetic metals, the net moment's fall with pressure was within 12% of the measured one in two of them, but three times too small in YFe₂, and in 29 crystals whose d ln m/d ln V was 1 or more, another meta-GGA found no magnetic order in half, and typically differed by a factor of two in the rest."}, "notes": ["The values leave out spin–orbit coupling.", "The remaining notes are on the crystal's structure and ground state.", "r²SCAN can give a metal moments that are too large, or that the real one lacks, and can choose the wrong order."], "caution": "The crystal's structure or ground state is in some doubt; see the notes after the results.", "values": {"log_moment_slope_with_log_volume": 2.58, "hydrostatic_bulk_modulus_GPa": 84.7}, "structure": {"cell": {"a": 10.328, "c": 4.862}, "sites": [["Ti", "8h", 0.0691, 0.1753, 0], ["Ti", "8h", 0.3095, 0.4237, 0], ["B", "4e", 0, 0, 0.3128], ["Bi", "8h", 0.1427, 0.6427, 0]], "relaxed_in": "r²SCAN", "starting_structure": "a guess, made by putting other elements into another crystal's structure, and relaxing or resizing it with learned potentials"}, "ground_state": {"method": "r²SCAN", "program": "dft", "energy_above_hull_meV_per_atom": 0, "magnetic_order": "antiferromagnetic"}, "notes_on_the_results": {"notes": ["With 2% less and more volume (steps of 0.02 in ln V), and the shape and atoms relaxed, in the same magnetic order, the pressure changes by +1.77 and −1.62 GPa, which is a bulk modulus of 84.7 GPa. Each 1% of volume changes a by 0.35% and c by 0.30%.", "The integral of the spin density's size, which is 0.24 μB per atom, changes by −5.43% when squeezed and by +4.90% when stretched, so d ln m/d ln V is 2.58.", "The remaining notes are on the crystal's structure and ground state.", "Learned potentials relaxed some other structures of this formula and put them higher, and DFT didn't calculate them, so one may still be lower."]}, "run_times": {"this_property": ["r²SCAN relaxation in a fixed cell, 7 runs (14 atoms, 375 k-points, spin-polarised): from 2.0 min (2 steps) to 4.2 min (5 steps) on 16 vCPUs (AMD EPYC), summing to 21 min."]}}